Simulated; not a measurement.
{"formula": "Ti5ZnAl3", "space_group": "P6_3/mcm", "property": "Bader charges", "method": {"name": "r²SCAN, with Bader's analysis of the density", "program": "our DFT code", "known_error": "In our tests on over 100 crystals, our DFT code's and VASP's mean charges of an element differed by 0.01 e in the median, and by about 0.3 e at most, in perchlorates, where our DFT code's match a calculation with all the electrons."}, "notes": ["A Bader charge is not an oxidation state: in a salt it's usually smaller, and in an alloy it also counts how the atoms share the space.", "Our own script averages the atoms' charges, and gives any maximum of the density on a bond between two like atoms of a non-metal or metalloid to those atoms.", "Electrons between the atoms, as in an electride, count as an atom's unless the density has a maximum there."], "caution": "The crystal's structure or ground state is in some doubt; see the notes after the results.", "structure": {"cell": {"a": 7.869, "c": 5.423}, "sites": [["Ti", "4d", "1/3", "2/3", 0], ["Ti", "6g", 0.3003, 0, 0.25], ["Zn", "2b", 0, 0, 0], ["Al", "6g", 0.6356, 0, 0.25]], "relaxed_in": "r²SCAN", "starting_structure": "a calculated one from the Alexandria database"}, "values": {"mean_charges_e": {"Ti": 0.83, "Zn": -0.67, "Al": -1.16}, "mean_basin_volumes_Å3": {"Ti": 13.0, "Zn": 17.4, "Al": 21.0}}, "ground_state": {"method": "r²SCAN", "program": "our DFT code", "energy_above_hull_meV_per_atom": 29, "magnetic_order": "antiferromagnetic"}, "notes_on_the_results": {"notes": ["The remaining notes are on the crystal's structure and ground state.", "DFT often gives a metal weak moments that the real one lacks, so this one's may not be real."]}, "run_times": {"this_property": ["Our DFT code, r²SCAN single point with Bader charges (18 atoms, 441 k-points, spin-polarised): 81 s on 16 vCPUs (Intel Xeon)."]}}